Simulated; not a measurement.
{"subject": "Segregation of Zn to the coincidence interface of Ru(0001) with bcc Ta(110)", "series": ["Guests at the coincidence interface of Ru(0001) with bcc Ta(110), in which the guest changes", "Zn at the interfaces of Ru (hcp), in which the other material or the faces that meet changes"], "method": "Plane-wave PAW r²SCAN, at a cutoff of 450 eV, with no spin–orbit coupling, zero-point energy or entropy. The periodic cell has 124 sites and one guest for every 0.76 nm² of the interface, 8.1 Å from its images. Its size is fixed, and its second interface, whose atoms are held, is 15.1 Å away across the Ru. The learned potential PET-MAD proposed forms at the interface from 27 starts. r²SCAN relaxed 8 of those forms, mostly the likeliest to be lowest. The perfect crystal, in a cell of 96 sites, was searched likewise. The starts had the guest both on sites and in holes, and an atom that it replaces goes to the perfect crystal. A guest beside a vacancy wasn't tried, and a large one may lie lower there. Nor was it tried on the sites of the Ta or inside that, where it may lie lower. Relaxations ran to 0.015 eV/Å, looser than the program's default, on 5 k-points with a Gaussian smearing of 0.25 eV. Each energy is a single point on 31 k-points, at a smearing of 0.15 eV, with a search for lower electronic states, extrapolated to no smearing. In those the program solves a few k-points and interpolates to the rest, which isn't its default, and the search's trials take a coarser mesh. The other cells' meshes are about as dense. The other methods are such single points on r²SCAN's lowest structures, scaled to their own volume of Ru: PBEsol (360 eV, lengths × 0.9954) and RPBE (360 eV, lengths × 1.0116). Neighbours are an element's atoms up to 1.25 times as far as its nearest. A segregation energy is a form's energy less that of the guest's lowest form in the perfect crystal, so a negative one means that the interface binds it. Whether the guest would dissolve or precipitate isn't tested.", "known_errors": "In our tests on 6 cases at interfaces, twice the area moved the lowest segregation energy by 0.04 eV on average (8% of the mean size, and at most 0.11 eV), and the change in the work of separation by 0.07 eV on average (8% of the mean size, and at most 0.18 eV). Harder searches on other potentials found a form over 0.05 eV lower, in the bulk or at the interface, in none of 20 random cases, and on the faces in 4 of 20. None of those tests had a compound wire or SiO2. ", "lab_check": "Too few measurements could be compared to pass or fail our segregation energies at interfaces. Against the only one, a loosely measured enthalpy at Al's interface with Al₂O₃, r²SCAN bound the guest too weakly, by 57% of the measured size.", "clean_interface": {"method": "r²SCAN", "surface_cells_of_wire_and_partner": [6, 5], "angle_between_their_shortest_lattice_vectors_deg": 19.5, "wire_strain_percent": 0, "partner_principal_strains_percent": [0.2, -1.8], "wire_thickness_A": 15.1, "partner_thickness_A": 9.4, "wire_atoms_in_a_full_layer": 12, "wire_atoms_added_at_the_interface": 0, "wires_outer_layers": [{"atoms": 12, "spacing_from_the_partners_first_layer_A": 2.3}], "pairs_across_the_interface": {"Ru-Ta": {"shortest_A": 2.49, "within_3.79_A": {"pairs_per_nm2": 57.9, "mean_A": 3.06}}}, "work_of_separation_J_m2": 5.22, "work_of_parting_one_layer_within_the_wire_J_m2": 4.83, "found_by": "learned potentials' searches over translations and the number of the wire's atoms, with the lowest forms relaxed in r²SCAN. The orientation and termination were chosen, and the interface was kept sharp."}, "in_the_perfect_crystal": [{"form": "in place of Ru", "r²SCAN": {"site_without_the_guest": {"neighbours": "12 Ru at a mean 2.67 Å", "Voronoi_volume_A3": 13.5}, "guest_to_neighbours_A": {"Ru": [2.67, 2.67, 2.67, 2.67, 2.67, 2.67, 2.72, 2.72, 2.72, 2.72, 2.72, 2.72]}, "guest_Voronoi_volume_A3": 13.8, "largest_move_of_the_host_A": 0.03, "guest_Bader_charge_e": 0.32}}], "at_the_interface": [{"form": "in place of Ru, 1.2 Å from the plane", "such_places_per_nm2": 2.63, "r²SCAN": {"site_without_the_guest": {"neighbours": "9 Ru at a mean 2.69 Å and 3 Ta at a mean 2.88 Å", "Voronoi_volume_A3": 14.2}, "guest_to_neighbours_A": {"Ru": [2.57, 2.6, 2.63, 2.66, 2.69, 2.7, 2.81, 2.84, 2.85], "Ta": [2.67, 2.98, 3.02]}, "guest_Voronoi_volume_A3": 14.5, "largest_move_of_the_host_A": 0.13, "guest_Bader_charge_e": 0.08}}, {"form": "in place of Ru, 1.1 Å from the plane", "such_places_per_nm2": 2.63, "r²SCAN": {"site_without_the_guest": {"neighbours": "9 Ru at a mean 2.69 Å and 3 Ta at a mean 2.88 Å", "Voronoi_volume_A3": 14.4}, "guest_to_neighbours_A": {"Ru": [2.63, 2.65, 2.68, 2.68, 2.71, 2.71, 2.74, 2.8, 2.81], "Ta": [2.75, 2.83, 3.06]}, "guest_Voronoi_volume_A3": 14.7, "largest_move_of_the_host_A": 0.12}}, {"form": "in place of Ru, 1.1 Å from the plane (the roomiest site)", "such_places_per_nm2": 2.63, "r²SCAN": {"site_without_the_guest": {"neighbours": "1 Ta at a mean 2.49 Å and 9 Ru at a mean 2.70 Å", "Voronoi_volume_A3": 14.6}, "guest_to_neighbours_A": {"Ru": [2.55, 2.55, 2.67, 2.67, 2.68, 2.72, 2.74, 2.77, 2.83], "Ta": [2.58]}, "guest_Voronoi_volume_A3": 14.7, "guest_Bader_charge_e": 0.11}}, {"form": "in place of Ru, 1.2 Å from the plane", "such_places_per_nm2": 2.63, "r²SCAN": {"site_without_the_guest": {"neighbours": "1 Ta at a mean 2.49 Å and 9 Ru at a mean 2.69 Å", "Voronoi_volume_A3": 14.5}, "guest_to_neighbours_A": {"Ru": [2.52, 2.62, 2.64, 2.66, 2.68, 2.7, 2.71, 2.77, 2.83], "Ta": [2.58]}, "guest_Voronoi_volume_A3": 14.6, "guest_Bader_charge_e": 0.11}}, {"form": "in place of Ru, 1.1 Å from the plane", "such_places_per_nm2": 2.63, "r²SCAN": {"site_without_the_guest": {"neighbours": "9 Ru at a mean 2.68 Å and 3 Ta at a mean 2.88 Å", "Voronoi_volume_A3": 14.3}, "guest_to_neighbours_A": {"Ru": [2.63, 2.63, 2.67, 2.67, 2.69, 2.71, 2.72, 2.81, 2.82], "Ta": [2.73, 2.82, 3.09]}, "guest_Voronoi_volume_A3": 14.6, "largest_move_of_the_host_A": 0.11}}, {"form": "in place of Ru, 3.3 Å from the plane", "such_places_per_nm2": 2.63, "r²SCAN": {"site_without_the_guest": {"neighbours": "12 Ru at a mean 2.67 Å", "Voronoi_volume_A3": 13.5}, "guest_to_neighbours_A": {"Ru": [2.62, 2.63, 2.63, 2.66, 2.67, 2.68, 2.69, 2.7, 2.7, 2.76, 2.77, 2.85]}, "guest_Voronoi_volume_A3": 13.8, "largest_move_of_the_host_A": 0.14}}, {"form": "in place of Ru, 3.3 Å from the plane (the tightest site)", "such_places_per_nm2": 2.63, "r²SCAN": {"site_without_the_guest": {"neighbours": "12 Ru at a mean 2.67 Å", "Voronoi_volume_A3": 13.4}, "guest_to_neighbours_A": {"Ru": [2.64, 2.65, 2.65, 2.66, 2.67, 2.68, 2.7, 2.71, 2.71, 2.76, 2.76, 2.76]}, "guest_Voronoi_volume_A3": 13.8, "largest_move_of_the_host_A": 0.14, "guest_Bader_charge_e": 0.31}}], "cohesion": {"method": "The cell is parted between its two materials by 13 Å of vacuum, with a dipole correction, and relaxed. The change in the work of separation is the guest's energy on the faces less that in its lowest form at the interface (Rice and Wang's measure), so a positive one strengthens it and a negative one embrittles it. This is ideal brittle parting, with no plasticity, and it matters only as far as the guest gathers there. r²SCAN relaxed 3 of the potential's forms on the faces. The two materials stay joined at the cell's second interface.", "lab_check": "This sort missed its lab check, of the sign of a guest's effect on adhesion. With the guest in the lowest form that counted on either face, r²SCAN (in some cases r²SCAN+rVV10) had the right sign in 12 of 13 cases where it lowers a measured adhesion, and in 6 of 11 where it raises one (3 of 11 before we found values on oxides' faces unsound, and stopped counting them). With the guest kept on the wire's face those were 9 of 13 and 9 of 11. Most of the measurements are loose, and a bare face can be far more reactive than a real one.", "doubts": ["Some of these results are doubtful; see the notes after them."], "with_the_guest_on_the_face_of_the_wire": {"form": "in place of Ru, 0.2 Å beyond the outermost plane of the face of Ru", "r²SCAN": {"site_without_the_guest": {"neighbours": "9 Ru at a mean 2.66 Å"}, "guest_to_neighbours_A": {"Ru": [2.73, 2.73, 2.74, 2.75, 2.76, 2.76, 2.77, 2.78, 2.78]}, "largest_move_of_the_host_A": 0.05, "guest_Bader_charge_e": 0.22, "change_in_work_function_eV": -0.06, "segregation_energy_eV": -1.33}, "change_in_work_of_separation_eV_per_guest": {"r²SCAN": -0.92, "PBEsol": -0.94, "RPBE": -0.94}}, "with_the_guest_on_the_face_of_the_other_material": {"form": "added, 2.0 Å beyond the outermost plane of the face of Ta", "r²SCAN": {"guest_to_neighbours_A": {"Ta": [2.66, 2.66, 2.99, 3.03]}, "largest_move_of_the_host_A": 0.09, "guest_Bader_charge_e": -0.23, "change_in_work_function_eV": -0.38}}, "notes_on_the_results": {"doubts": ["The clean Ru parts more easily within itself, so this isn't where the joint would break, and its own atoms may also gain by staying on the other face."]}}, "structure": {"about": "The lowest form at the interface, relaxed in r²SCAN, in Å, from the guest outwards. The interface is normal to z.", "cell": [[-4.056, 7.026, 0.0], [-6.76, -7.026, 0.0], [-0.544, -0.341, 24.447]], "atoms": "Zn 0.00 0.00 0.00; Ru 1.28 2.23 0.02; Ru 1.30 0.67 -2.15; Ru -2.63 -0.15 0.09; Ru -1.43 0.70 -2.14; Ta -0.49 -1.20 2.34; Ru 1.23 -2.40 0.07; Ru -0.09 -1.65 -2.14; Ru 2.80 -0.15 0.09; Ru -1.52 2.39 0.04; Ru -1.39 -2.48 0.04; Ta -0.94 1.59 2.33; Ta 1.88 0.30 2.35; Ru -0.09 3.00 -2.10; Ru 2.62 -1.66 -2.08; Ru -2.78 -1.67 -2.08; Ta 1.48 3.11 2.35; Ru -0.08 -0.10 -4.21; Ta -3.52 0.32 2.35; Ta 2.56 -2.55 2.33; Ta -2.87 -2.54 2.33; Ru -0.06 4.52 0.04; Ru 2.60 3.03 -2.12; Ta 0.13 -3.90 2.35; Ru 3.98 0.69 -2.11; Ru 3.95 2.36 0.00; Ru -4.09 0.66 -2.12; Ru 1.24 -3.99 -2.11; Ru -1.43 -4.01 -2.12; Ta 0.50 0.99 4.70; Ru -0.11 -4.85 0.03; Ru 1.27 2.23 -4.22; Ru 2.63 -0.11 -4.23; Ru -1.45 2.25 -4.22; Ru 1.27 -2.44 -4.21; Ru -2.78 -0.11 -4.22; Ru -1.44 -2.45 -4.22; Ta -1.93 -0.42 4.71; Ta 1.06 -1.83 4.69; Ru 2.55 4.59 0.06; Ta -2.45 2.38 4.71; Ta 3.47 -0.42 4.71; Ta -1.39 -3.22 4.70; Ru 1.26 5.38 -2.11; Ta 2.96 2.38 4.70; Ta -0.03 3.81 4.70; Ru 3.96 2.24 -4.22; Ru -0.09 4.57 -4.20; Ta -2.30 -5.42 2.33; Ta 0.89 5.85 2.33; Ru -0.09 -4.79 -4.22; Ru 1.26 0.67 -6.36; Ru -1.45 0.67 -6.36; Ru -0.10 -1.67 -6.36; Ta -4.34 -1.83 4.70; Ru 2.62 4.59 -4.20; Ru 5.33 -0.10 -4.21; Ru -0.09 3.02 -6.35; Ru 2.61 -1.67 -6.35; Ru 1.34 6.98 0.03; Ru -2.80 -1.67 -6.35; Ta -0.43 -1.10 7.04; Ta -0.97 1.71 7.04; Ta 2.02 0.28 7.04; Ru 2.61 3.02 -6.36; Ru 3.97 0.67 -6.36; Ru -4.15 0.67 -6.36; Ru 1.26 -4.01 -6.36; Ru -1.45 -4.01 -6.36; Ta -0.85 -6.04 4.70; Ta -3.39 0.28 7.04; Ta 1.48 3.11 7.04; Ta 2.57 -2.52 7.02; Ta -2.83 -2.52 7.02; Ta 0.13 -3.92 7.04; Ru 1.25 5.35 -6.35; Ru -0.10 -0.12 -8.49; Ru 1.25 2.23 -8.50; Ru 2.60 -0.11 -8.50; Ru -1.45 2.22 -8.50; Ru 1.25 -2.46 -8.50; Ru -2.81 -0.11 -8.51; Ru -1.46 -2.45 -8.50; Ta -2.33 -5.32 7.04; Ta 0.92 5.93 7.04; Ta 0.51 0.96 9.40; Ta -1.91 -0.37 9.42; Ru 3.96 2.22 -8.50; Ta 1.14 -1.78 9.41; Ru -0.11 4.58 -8.50; Ru -0.10 -4.80 -8.50; Ru 2.60 4.57 -8.50; Ta -1.27 -3.24 9.37; Ru 5.31 -0.12 -8.50; Ta -2.50 2.47 9.40; Ta 3.50 -0.37 9.42; Ta 0.09 3.79 9.37; Ta 2.90 2.47 9.40; Ta -4.27 -1.78 9.41; Ru 1.23 0.68 -10.61; Ru -1.45 0.64 -10.61; Ru -0.13 -1.69 -10.62; Ru -0.11 3.02 -10.60; Ru 2.57 -1.67 -10.61; Ru -2.84 -1.67 -10.61; Ta -0.84 -6.07 9.40; Ru 2.62 2.99 -10.59; Ru 3.95 0.64 -10.60; Ru 1.27 -4.03 -10.59; Ru -4.17 0.68 -10.61; Ru -1.46 -4.01 -10.60; Ru -0.62 -0.52 11.68; Ru 2.01 -0.42 11.70; Ru 0.73 1.96 11.71; Ru 1.22 5.33 -10.62; Ru -1.92 1.80 11.73; Ru 0.64 -2.86 11.70; Ru -2.12 -2.76 11.67; Ru -3.40 -0.42 11.70; Ru 3.49 1.80 11.73; Ru -0.77 4.27 11.67; Ru 1.99 4.17 11.70; Ru 4.79 -0.52 11.68; Ru -0.62 -5.07 11.71"}, "run_times": ["relaxations with the learned potential PET-MAD, which propose the guest's sites, 3 runs (96 to 124 atoms): 106 to 201 s each on 16 vCPUs (AMD EPYC).", "r²SCAN relaxation, 13 runs (96 to 124 atoms): 79 to 1,759 s each on 8 vCPUs (AMD EPYC, Intel Xeon).", "r²SCAN single point, with a search for lower electronic states, in the DFT code, 2 runs (96 atoms): 659 to 870 s each on 8 vCPUs (AMD EPYC).", "PBEsol stresses of the perfect crystal, for its lattice, in the DFT code (2 atoms): 13 s on 16 vCPUs (AMD EPYC).", "PBEsol single point, with a search for lower electronic states, in the DFT code, 2 runs (96 atoms): 295 to 427 s each on 8 vCPUs (AMD EPYC).", "RPBE stresses of the perfect crystal, for its lattice, in the DFT code (2 atoms): 13 s on 16 vCPUs (AMD EPYC).", "RPBE single point, with a search for lower electronic states, in the DFT code, 2 runs (96 atoms): 255 to 439 s each on 8 vCPUs (AMD EPYC).", "r²SCAN single point, with a search for lower electronic states, in the DFT code, 8 runs (124 atoms): 1,109 to 3,404 s each on 16 vCPUs (AMD EPYC, Intel Xeon).", "PBEsol single point, with a search for lower electronic states, in the DFT code, 3 runs (124 to 125 atoms): 29 to 39 s each on one H100.", "PBEsol single point, with a search for lower electronic states, in the DFT code, 2 runs (124 atoms): 380 to 1,475 s each on 16 vCPUs (AMD EPYC, Intel Xeon).", "RPBE single point, with a search for lower electronic states, in the DFT code, 3 runs (124 to 125 atoms): 24 to 34 s each on one H100.", "RPBE single point, with a search for lower electronic states, in the DFT code, 2 runs (124 atoms): 409 to 787 s each on 16 vCPUs (AMD EPYC, Intel Xeon).", "r²SCAN relaxation, in which at least one calculation stopped for want of memory, 5 runs: 408 to 921 s each on 8 vCPUs (AMD EPYC, Intel Xeon).", "r²SCAN relaxation (124 atoms): 16 s on one H200.", "r²SCAN relaxation, 4 runs (124 to 125 atoms): 18 to 27 s each on one H100.", "r²SCAN single point, with a search for lower electronic states, in the DFT code (124 atoms): 65 s on one H200.", "r²SCAN single point, with a search for lower electronic states, in the DFT code, 2 runs (124 to 125 atoms): 77 to 107 s each on one H100."]}